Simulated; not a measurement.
{"formula": "La2YMgFe", "space_group": "P4/mmm", "property": "Bader charges", "method": {"name": "r²SCAN, with Bader's analysis of the density", "program": "our DFT code", "known_error": "In our tests on over 100 crystals, our DFT code's and VASP's mean charges of an element differed by 0.01 e in the median, and by about 0.3 e at most, in perchlorates, where our DFT code's match a calculation with all the electrons."}, "notes": ["A Bader charge is not an oxidation state: in a salt it's usually smaller, and in an alloy it also counts how the atoms share the space.", "Our own script averages the atoms' charges, and gives any maximum of the density on a bond between two like atoms of a non-metal or metalloid to those atoms.", "Electrons between the atoms, as in an electride, count as an atom's unless the density has a maximum there.", "The remaining notes are on the crystal's structure and ground state.", "r²SCAN puts the magnetic metals Cr, Fe and Co too low in energy beside many of their compounds, so one that has been made can seem unstable, most of all where that element is among its competing phases."], "caution": "The crystal's structure or ground state is in some doubt; see the notes after the results.", "structure": {"cell": {"a": 5.171, "c": 5.542}, "sites": [["La", "2e", 0, 0.5, 0.5], ["Y", "1a", 0, 0, 0], ["Mg", "1c", 0.5, 0.5, 0], ["Fe", "1b", 0, 0, 0.5]], "relaxed_in": "r²SCAN", "starting_structure": "a calculated one from the Alexandria database"}, "values": {"mean_charges_e": {"La": 0.7, "Y": 1.16, "Mg": -0.94, "Fe": -1.62}, "mean_basin_volumes_Å3": {"La": 29.5, "Y": 24.2, "Mg": 40.5, "Fe": 24.4}}, "ground_state": {"method": "r²SCAN", "program": "our DFT code", "energy_above_hull_meV_per_atom": 195, "magnetic_order": "antiferromagnetic", "kind_of_order_is_decided_in_this_method": false}, "notes_on_the_results": {"notes": ["The remaining notes are on the crystal's structure and ground state.", "The magnetic order is undecided, since the lowest states are too close to rank with confidence. DFT often gives a metal weak moments that the real one lacks, so this one's may not be real."]}, "run_times": {"this_property": ["Our DFT code, r²SCAN single point with Bader charges (10 atoms, 294 k-points, spin-polarised): 56 s on 16 vCPUs (AMD EPYC)."]}}